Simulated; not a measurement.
{"formula": "C18H33N3O5", "space_group": "P1", "property": "spin–orbit splittings at the band edges", "method": {"name": "r²SCAN with spin–orbit coupling", "program": "dft", "known_error": "In our tests on 11 semiconductors with no atom heavier than tellurium, r²SCAN's split-off energies were typically 5% under the measured ones (in Carrier and Wei, arXiv:cond-mat/0403409), while its gaps are usually too narrow, and its spin splittings have had only one test against measurement (Sakano et al., arXiv:1205.3005)."}, "notes": ["The bands, and so the gap, were made self-consistent with spin–orbit coupling, with no atom moved.", "Coordinates of k are in the reciprocal axes of the conventional cell.", "The remaining notes are on the crystal's structure and ground state.", "In a crystal of molecules, the gap in r²SCAN+rVV10 was typically 35 to 45% narrower than by G₀W₀ in our tests."], "structure": {"cell": {"a": 4.761, "b": 5.784, "c": 19.513, "alpha": 84.29, "beta": 88.26, "gamma": 67.5}, "sites": [["C", "1a", 0, 0, 0], ["C", "1a", 0.0049, 0.7529, 0.0347], ["C", "1a", 0.0847, 0.716, 0.1108], ["C", "1a", 0.0723, 0.4723, 0.1435], ["C", "1a", 0.1182, 0.1113, 0.5433], ["C", "1a", 0.1277, 0.3344, 0.4958], ["C", "1a", 0.1488, 0.1458, 0.6188], ["C", "1a", 0.2048, 0.2363, 0.3059], ["C", "1a", 0.2939, 0.451, 0.8221], ["C", "1a", 0.2958, 0.6536, 0.766], ["C", "1a", 0.306, 0.2467, 0.3777], ["C", "1a", 0.3754, 0.5131, 0.8908], ["C", "1a", 0.4409, 0.0351, 0.2674], ["C", "1a", 0.4619, 0.7737, 0.2926], ["C", "1a", 0.5261, 0.1925, 0.8074], ["C", "1a", 0.8844, 0.5799, 0.5157], ["C", "1a", 0.9044, 0.3901, 0.6385], ["C", "1a", 0.916, 0.613, 0.5914], ["H", "1a", -0.0266, 0.4988, 0.9329], ["H", "1a", -0.0118, 0.212, 0.3071], ["H", "1a", 0.0664, 0.4459, 0.8258], ["H", "1a", 0.1347, 0.6299, 0.5989], ["H", "1a", 0.1386, 0.9854, 0.6518], ["H", "1a", 0.1199, 0.836, 0.7745], ["H", "1a", 0.167, 0.4202, 0.2784], ["H", "1a", 0.2125, 0.0224, 0.0098], ["H", "1a", 0.2563, 0.6037, 0.7157], ["H", "1a", 0.3079, 0.7232, 0.1175], ["H", "1a", 0.2963, 0.9387, 0.5284], ["H", "1a", 0.2347, 0.7682, 0.2944], ["H", "1a", 0.3526, 0.3428, 0.4994], ["H", "1a", 0.3731, 0.1509, 0.6276], ["H", "1a", 0.4802, 0.1454, 0.7571], ["H", "1a", 0.5225, 0.0437, 0.8462], ["H", "1a", 0.5156, 0.6725, 0.765], ["H", "1a", 0.5589, 0.7217, 0.3446], ["H", "1a", 0.5432, 0.3251, 0.1587], ["H", "1a", 0.6624, 0.0505, 0.2711], ["H", "1a", 0.6033, 0.6367, 0.2587], ["H", "1a", 0.7545, 0.1953, 0.8065], ["H", "1a", 0.6609, 0.5736, 0.5067], ["H", "1a", 0.68, 0.3805, 0.6339], ["H", "1a", 0.74, 0.7885, 0.6053], ["H", "1a", 0.7876, 0.733, 0.0275], ["H", "1a", 0.8122, 0.1566, 0.0196], ["H", "1a", 0.8966, 0.7384, 0.4819], ["H", "1a", 0.9675, 0.0107, 0.9444], ["H", "1a", 0.9002, 0.0944, 0.535], ["H", "1a", 0.9304, 0.4149, 0.6924], ["H", "1a", 0.9161, 0.8686, 0.1364], ["H", "1a", 0.8817, 0.2969, 0.4116], ["O", "1a", 0.2425, 0.539, 0.0074], ["O", "1a", 0.359, 0.0678, 0.195], ["O", "1a", 0.5722, 0.2152, 0.3904], ["O", "1a", 0.6113, 0.5495, 0.8987], ["O", "1a", 0.8316, 0.4388, 0.1495], ["N", "1a", 0.0851, 0.3018, 0.4246], ["N", "1a", 0.1762, 0.5163, 0.9406], ["N", "1a", 0.3416, 0.3005, 0.1656]], "relaxed_in": "r²SCAN+rVV10", "starting_structure": "a measured one from the Crystallography Open Database"}, "values": {"r²SCAN_gap_without_the_coupling_eV": 5.1, "r²SCAN_gap_with_the_coupling_eV": 5.1, "valence_top_at": "Γ", "conduction_bottom_at": "zone-boundary point k = (0, 0.5, 0)", "valence_spin_splitting_meV": 0, "valence_spin_splitting_coefficient_α_eV_Å": "under 0.05", "conduction_spin_splitting_meV": 0, "conduction_spin_splitting_coefficient_α_eV_Å": "under 0.05"}, "ground_state": {"method": "r²SCAN+rVV10", "program": "dft", "energy_above_hull_meV_per_atom": 161, "magnetic_order": "none"}, "notes_on_the_results": {"notes": ["Without the coupling, neither edge is a threefold level that lies clear of the other bands, so no split-off energy is given.", "Spins at the valence edge: the band's two branches lie within 1 meV of each other. Near Γ they have no splitting that is linear in k, or one with a coefficient under 0.05 eV Å.", "Spins at the conduction edge: the band's two branches lie within 1 meV of each other. Near the zone-boundary point k = (0, 0.5, 0) they have no splitting that is linear in k, or one with a coefficient under 0.05 eV Å.", "The remaining notes are on the crystal's structure and ground state.", "Its volume ends 7% smaller than in the measured structure from which it began. The calculation leaves out thermal and zero-point expansion."]}, "run_times": {"this_property": ["r²SCAN single point, 2 runs (59 atoms): 9 s (20 k-points) and 22 s (84 k-points) on 16 vCPUs (AMD EPYC).", "r²SCAN single point with band energies, 2 runs (59 atoms, 20 k-points): 18 s (bands at 30 k-points) and 31 s (bands at 88 k-points) on 16 vCPUs (AMD EPYC).", "r²SCAN+SOC single point with band energies (59 atoms, 20 k-points, with a search for the band edges over many further k-points): 64 s on 16 vCPUs (AMD EPYC).", "Together these used 38 vCPU-minutes."]}}